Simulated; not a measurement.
{"formula": "BaW4O12", "space_group": "Im-3m", "property": "Bader charges", "method": {"name": "r²SCAN+U (U = 3 eV on W), with Bader's analysis of the density", "program": "our DFT code", "known_error": "In our tests on over 100 crystals, our DFT code's and VASP's mean charges of an element differed by 0.01 e in the median, and by about 0.3 e at most, in perchlorates, where our DFT code's match a calculation with all the electrons."}, "notes": ["A Bader charge is not an oxidation state: in a salt it's usually smaller, and in an alloy it also counts how the atoms share the space.", "Our own script averages the atoms' charges, and gives any maximum of the density on a bond between two like atoms of a non-metal or metalloid to those atoms.", "Electrons between the atoms, as in an electride, count as an atom's unless the density has a maximum there.", "The values leave out spin–orbit coupling.", "The remaining notes are on the crystal's structure and ground state.", "r²SCAN+U can choose the wrong magnetic order, or give one to a crystal that really has none."], "caution": "The crystal's structure or ground state is in some doubt; see the notes after the results.", "structure": {"cell": {"a": 7.732}, "sites": [["Ba", "2a", 0, 0, 0], ["W", "8c", 0.25, 0.25, 0.25], ["O", "24h", 0, 0.2486, 0.2486]], "relaxed_in": "r²SCAN+U (U = 3 eV on W)", "starting_structure": "a calculated one from the Alexandria database"}, "values": {"mean_charges_e": {"Ba": 1.57, "W": 3.09, "O": -1.16}, "mean_basin_volumes_Å3": {"Ba": 18.6, "W": 9.1, "O": 14.1}}, "ground_state": {"method": "r²SCAN+U", "program": "our DFT code", "energy_above_hull_meV_per_atom": 66, "magnetic_order": "ferromagnetic", "kind_of_order_is_decided_in_this_method": false}, "notes_on_the_results": {"notes": ["The basins leave out 3% of the cell, where the density is under 0.001 electrons per bohr³.", "The remaining notes are on the crystal's structure and ground state.", "The lowest calculated mixture of competing phases rests on the fitted energy of W, with which that metal's compounds are usually off by 0.1 eV for each of its atoms, and seldom by over 0.3. Alloys and other metal-rich compounds of W are left out in r²SCAN+U, and one of them might lower the mixture.", "The ground state's Fermi level lies about 1.4 eV above a gap of about 0.8 eV, with 2 electrons between them for every 17 atoms.", "The crystal comes out as a metal with its U, which suits insulators: a U favours moments, and an order of charges or orbitals that would open a gap can be missed.", "The moments vanish in a run with spin–orbit coupling, so the magnetic order that is given may exist only without it."]}, "run_times": {"this_property": ["Our DFT code, r²SCAN+U single point with Bader charges (17 atoms, 10×10×10 k-mesh, spin-polarised): 38 s on 16 vCPUs (AMD EPYC)."]}}